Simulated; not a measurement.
{"material": "amorphous SiO₂/largely crystalline HfO₂ with an oxide layer of 75% Ge and 25% Dy", "family": "dipole layers between amorphous silica and largely crystalline hafnia", "design": {"dopant": "Dy", "codopant": "Ge", "share": 75}, "added_cations_1e14_per_cm2": {"Dy": 1.81, "Ge": 5.44}, "method": "Learned potentials made this structure. NEP89 quenched the two films, and PET-MAD relaxed them, and then, with every mass set to 25 u, melted the middle of the stack at 5000 K, held it at 3200 K for 4.5 ps, cooled it to 1400 K in 9 ps and then to 100 K, and relaxed it. r²SCAN in our DFT code at 500 eV (PAW, Γ point, dipole correction) then relaxed it for up to 12 steps, towards 0.12 eV/Å. Atoms tagged 0 stayed where the potentials put them, and those tagged 2 moved as one body. The undoped stacks' and crystalline oxides' values were calculated beforehand in our DFT code, with the same PAW files. A threshold shift is the vacuum step of a blank, which is the same stack with a layer of HfO₂, less this stack's. The learned potential is poor for open 4f shells, so it melted Y in place of Dy, and only the DFT relaxation tells the two apart. There Dy is trivalent, with its 4f electrons held in the core, so their levels are left out of the gap.", "check_against_measurements": "This method missed its check: for six elements, differences between mean shifts were 0.32 V off, where 0.25 was allowed and predicting no change gives 0.44. That supports a large change's direction, and not its size. The other quantities are unchecked. Measured with Dy alone, in other stacks: about −0.25 V from a 1 nm cap, of which an unknown share reached the interface (Van Elshocht et al., Journal of Vacuum Science and Technology B 27, 209, 2009). No measured shift was compared for Ge.", "limits": "There is no silicon channel, gate metal or fixed charge, and the layer was put at the interface by hand. The potentials have no explicit long-range electrostatics. PET-MAD's energies favour large dipoles more than r²SCAN's do, so it probably exaggerates differences between layers. The slab's free faces can set its gap. The melt's height is fixed by an assumed volume for each oxide, which the added thickness mostly repeats.", "note": "This is one small glass. Its step scatters from glass to glass by 0.6 to 1.2 V, depending on the layer, so only the mean of many is a prediction. A state's shares are as our DFT code divides it among the atoms, and another division would give other shares.", "caution": "Some of these results are doubtful; see the notes after them.", "zero_of_the_shifts": "The blank only adds HfO₂ to HfO₂, which should shift nothing, yet its vacuum step lies 0.26 ± 0.05 V from that of the stack with no layer, for an unknown cause. So the zero of these shifts is unsure by about that much, and those from the blank were mostly more negative than the measured ones. This layer's mean shift is negative from the blank and positive from the stack with no layer, so the calculation doesn't show which way it moves a threshold.", "threshold_shift_of_all_cells_V": {"mean": -0.14, "standard_error": 0.072, "cells": 127, "mean_from_the_stack_with_no_layer": 0.128}, "r2SCAN": {"vacuum_step_hafnia_less_silica_eV": -1.814, "slab_gap_eV": 3.336, "highest_filled_state_shares": {"O": 0.95, "Si": 0.03, "Hf": 0.0, "Dy": 0.01, "Ge": 0.0}, "lowest_empty_state_shares": {"O": 0.56, "Si": 0.01, "Hf": 0.11, "Dy": 0.02, "Ge": 0.3}, "threshold_shift_V": 0.445, "largest_force_left_eV_per_angstrom": 0.096, "dopants": {"Dy": {"effective_coordination_number": 3.54, "oxygen_bond_angstrom": 2.157, "share_of_its_oxygens_on_Si": 0.88, "share_of_its_oxygens_on_Hf": 0.12}, "Ge": {"effective_coordination_number": 3.98, "oxygen_bond_angstrom": 1.768, "share_of_its_oxygens_on_Si": 0.17, "share_of_its_oxygens_on_Hf": 0.5}}, "Si_O_Si_bridges": 42, "oxygens_on_one_Si": 12, "O_O_bonds": 0}, "structure_from_the_learned_potentials": {"cell_angstrom": [10.5, 10.5, 29.0], "elements": "O O Si O O O O Si Si O O Si O O O Si O O Si Si Si O O Si O O O Si O O Si Si O O O O O Si Si O O O Si Si O O Si O O Si O O O O O O O O O Si O Si Si O O O O Si Si O O Si Hf O O O Hf Hf O O O Hf O Hf O Hf Hf O O Hf Hf O O O O Hf O O O O Hf Hf O Hf Hf O O O O O O O O O Hf Hf Hf Hf O O O O O Hf O O Hf O O O O Hf O O O Hf Hf O O O Hf O O O O O O O O O Dy Ge O O O Dy Ge Ge O O O O Ge O Ge O Ge", "tags": "10001011101011000110110111110011001110110101000100010101111001010000100011221212111121222222212221121212211211221112122212211111111212221122122111111111111111111111111", "positions_angstrom": [[9.804, 2.057, 10.994], [0.514, 7.755, 7.94], [7.578, 5.099, 5.979], [5.448, 2.96, 7.333], [7.869, 10.028, 12.908], [6.96, 9.418, 5.762], [10.237, 6.474, 10.079], [10.234, 3.174, 12.082], [2.697, 0.505, 9.422], [1.35, 4.02, 5.394], [2.148, 9.284, 16.609], [0.034, 3.964, 6.379], [1.33, 1.332, 9.601], [6.484, 4.345, 13.859], [3.249, 5.728, 5.625], [6.077, 6.374, 8.233], [7.47, 6.648, 5.405], [0.66, 4.318, 11.397], [10.316, 0.859, 10.008], [3.808, 7.034, 6.389], [7.233, 3.591, 12.681], [8.843, 3.807, 12.618], [5.039, 7.69, 5.56], [6.929, 0.593, 12.099], [1.953, 6.584, 11.979], [7.861, 8.867, 9.765], [7.108, 0.742, 10.532], [5.368, 4.86, 10.584], [6.71, 7.757, 7.666], [0.316, 5.029, 7.57], [6.788, 10.0, 9.479], [4.476, 9.553, 11.332], [4.504, 6.445, 7.763], [2.979, 3.756, 7.466], [6.947, 1.985, 12.879], [3.232, 10.493, 10.882], [0.606, 2.59, 13.329], [4.164, 3.02, 8.29], [1.086, 5.774, 10.898], [10.357, 9.963, 10.775], [4.05, 3.232, 5.142], [1.889, 5.8, 9.449], [5.555, 2.891, 5.727], [10.2, 6.808, 14.375], [9.461, 0.794, 8.573], [3.743, 1.508, 8.698], [9.966, 0.881, 7.043], [5.337, 9.383, 9.971], [0.534, 10.145, 6.731], [2.902, 4.169, 5.875], [2.411, 9.718, 8.47], [6.098, 6.094, 9.801], [6.595, 4.036, 5.215], [6.56, 4.03, 11.273], [0.008, 2.388, 6.767], [6.577, 7.808, 14.19], [8.904, 6.997, 15.37], [4.33, 5.52, 11.613], [4.031, 8.172, 12.03], [0.559, 6.25, 8.581], [9.084, 4.483, 5.813], [7.316, 7.266, 15.536], [1.488, 8.949, 7.384], [4.554, 3.873, 9.601], [8.576, 0.774, 6.233], [6.12, 1.372, 5.552], [6.996, 5.216, 7.514], [7.029, 0.372, 6.488], [3.533, 6.667, 12.457], [2.605, 8.134, 6.499], [6.599, 0.377, 8.112], [6.583, 7.89, 6.041], [1.683, 2.244, 18.241], [2.967, 9.186, 20.018], [6.46, 5.574, 23.85], [1.541, 0.326, 22.044], [4.189, 3.761, 19.804], [2.652, 9.073, 22.326], [1.069, 2.603, 15.997], [9.318, 3.825, 21.845], [4.975, 0.196, 15.318], [1.613, 5.641, 18.666], [6.576, 5.989, 16.261], [9.272, 3.781, 19.679], [4.018, 2.076, 23.814], [1.622, 8.911, 18.483], [0.065, 0.323, 23.431], [4.071, 0.327, 21.85], [9.266, 2.076, 23.805], [2.655, 2.076, 22.335], [7.902, 5.574, 22.322], [9.265, 5.579, 23.801], [6.461, 9.069, 23.85], [5.455, 9.22, 20.006], [1.209, 2.074, 23.858], [5.316, 0.321, 23.435], [4.068, 3.823, 21.851], [0.173, 9.085, 19.998], [8.753, 3.675, 15.506], [6.787, 3.822, 22.043], [4.31, 7.416, 19.729], [5.315, 7.321, 23.428], [0.234, 4.233, 17.722], [5.316, 3.822, 23.436], [7.904, 2.073, 22.328], [8.084, 5.546, 20.15], [5.337, 5.393, 19.544], [1.538, 3.824, 22.045], [7.812, 3.972, 18.088], [5.677, 7.486, 18.261], [9.315, 7.323, 21.839], [6.788, 0.323, 22.041], [0.117, 5.482, 19.988], [8.204, 7.312, 18.28], [6.582, 9.782, 14.562], [0.063, 3.824, 23.434], [6.948, 9.039, 18.552], [2.652, 5.576, 22.328], [1.207, 5.577, 23.852], [9.319, 0.328, 21.843], [8.791, 10.031, 18.108], [4.066, 7.322, 21.844], [6.46, 2.07, 23.854], [4.47, 0.52, 19.722], [8.342, 2.016, 20.212], [0.283, 2.388, 19.693], [9.737, 0.458, 19.748], [5.886, 0.255, 18.041], [2.928, 7.203, 18.31], [0.433, 7.28, 18.194], [0.829, 8.007, 14.512], [0.063, 7.324, 23.426], [8.134, 9.045, 20.234], [1.534, 7.324, 22.034], [4.018, 9.072, 23.8], [7.902, 9.073, 22.32], [6.903, 5.805, 18.347], [10.095, 10.218, 15.45], [6.786, 7.323, 22.033], [1.21, 9.071, 23.85], [9.557, 7.348, 19.765], [9.267, 9.075, 23.796], [4.016, 5.577, 23.806], [2.87, 3.984, 18.201], [9.723, 6.831, 12.857], [5.912, 2.768, 16.561], [0.881, 0.383, 18.343], [7.602, 0.875, 15.685], [9.141, 1.923, 17.426], [3.75, 6.286, 13.988], [9.174, 8.336, 11.322], [1.218, 9.556, 15.205], [0.42, 5.4, 14.998], [1.998, 0.348, 14.282], [3.583, 1.26, 17.742], [4.762, 4.673, 14.918], [1.898, 2.105, 14.414], [9.015, 0.351, 16.59], [5.45, 10.338, 12.456], [2.848, 2.009, 20.096], [5.422, 2.24, 19.835], [2.884, 5.573, 20.27], [5.064, 1.148, 16.745], [3.367, 2.986, 14.523], [7.738, 2.818, 16.683], [7.177, 8.775, 16.311], [10.414, 4.033, 15.965]]}, "structure_after_r2SCAN": {"cell_angstrom": [10.5, 10.5, 29.0], "elements": "O O Si O O O O Si Si O O Si O O O Si O O Si Si Si O O Si O O O Si O O Si Si O O O O O Si Si O O O Si Si O O Si O O Si O O O O O O O O O Si O Si Si O O O O Si Si O O Si Hf O O O Hf Hf O O O Hf O Hf O Hf Hf O O Hf Hf O O O O Hf O O O O Hf Hf O Hf Hf O O O O O O O O O Hf Hf Hf Hf O O O O O Hf O O Hf O O O O Hf O O O Hf Hf O O O Hf O O O O O O O O O Dy Ge O O O Dy Ge Ge O O O O Ge O Ge O Ge", "tags": "10001011101011000110110111110011001110110101000100010101111001010000100011221212111121222222212221121212211211221112122212211111111212221122122111111111111111111111111", "positions_angstrom": [[9.747, 2.086, 10.958], [0.514, 7.755, 7.94], [7.578, 5.099, 5.979], [5.448, 2.96, 7.333], [7.756, 10.04, 12.901], [6.96, 9.418, 5.762], [10.208, 6.496, 10.054], [10.118, 3.224, 12.04], [2.669, 0.525, 9.402], [1.35, 4.02, 5.394], [1.862, 9.412, 16.564], [0.034, 3.964, 6.379], [1.307, 1.36, 9.576], [6.346, 4.373, 13.812], [3.249, 5.728, 5.625], [6.077, 6.374, 8.233], [7.47, 6.648, 5.405], [0.578, 4.344, 11.372], [10.3, 0.884, 10.002], [3.808, 7.034, 6.389], [7.124, 3.613, 12.655], [8.726, 3.853, 12.56], [5.039, 7.69, 5.56], [6.864, 0.621, 12.079], [1.868, 6.62, 11.965], [7.819, 8.88, 9.765], [7.054, 0.761, 10.518], [5.298, 4.893, 10.57], [6.71, 7.757, 7.666], [0.316, 5.029, 7.57], [6.748, 10.01, 9.477], [4.407, 9.571, 11.3], [4.504, 6.445, 7.763], [2.979, 3.756, 7.466], [6.865, 2.008, 12.862], [3.171, 10.519, 10.87], [0.444, 2.681, 13.325], [4.164, 3.02, 8.29], [1.03, 5.79, 10.884], [10.349, 10.003, 10.794], [4.05, 3.232, 5.142], [1.871, 5.798, 9.46], [5.555, 2.891, 5.727], [9.953, 6.865, 14.349], [9.461, 0.794, 8.573], [3.743, 1.508, 8.698], [9.966, 0.881, 7.043], [5.293, 9.402, 9.958], [0.534, 10.145, 6.731], [2.902, 4.169, 5.875], [2.411, 9.718, 8.47], [6.068, 6.111, 9.804], [6.595, 4.036, 5.215], [6.461, 4.024, 11.244], [0.008, 2.388, 6.767], [6.314, 7.879, 14.09], [8.628, 7.068, 15.3], [4.262, 5.558, 11.604], [3.952, 8.199, 11.999], [0.559, 6.25, 8.581], [9.084, 4.483, 5.813], [7.034, 7.336, 15.438], [1.488, 8.949, 7.384], [4.489, 3.901, 9.595], [8.576, 0.774, 6.233], [6.12, 1.372, 5.552], [6.996, 5.216, 7.514], [7.029, 0.372, 6.488], [3.448, 6.704, 12.435], [2.605, 8.134, 6.499], [6.599, 0.377, 8.112], [6.583, 7.89, 6.041], [1.335, 2.369, 18.179], [2.605, 9.337, 19.935], [6.078, 5.729, 23.747], [1.159, 0.481, 21.941], [3.825, 3.91, 19.712], [2.27, 9.228, 22.223], [0.803, 2.678, 15.956], [8.936, 3.98, 21.742], [4.698, 0.276, 15.221], [1.251, 5.784, 18.567], [6.28, 6.069, 16.172], [8.926, 3.916, 19.585], [3.636, 2.231, 23.711], [1.262, 9.061, 18.418], [-0.316, 0.478, 23.328], [3.689, 0.482, 21.747], [8.884, 2.231, 23.702], [2.273, 2.231, 22.232], [7.52, 5.728, 22.219], [8.883, 5.734, 23.698], [6.079, 9.224, 23.747], [5.092, 9.358, 19.887], [0.827, 2.229, 23.755], [4.934, 0.476, 23.332], [3.686, 3.978, 21.748], [-0.193, 9.24, 19.925], [8.482, 3.736, 15.418], [6.405, 3.977, 21.94], [3.957, 7.559, 19.625], [4.933, 7.476, 23.325], [-0.105, 4.316, 17.657], [4.934, 3.977, 23.333], [7.522, 2.228, 22.225], [7.716, 5.679, 20.053], [4.973, 5.533, 19.454], [1.156, 3.979, 21.942], [7.481, 4.1, 17.974], [5.332, 7.604, 18.162], [8.934, 7.478, 21.736], [6.406, 0.478, 21.938], [-0.245, 5.633, 19.887], [7.853, 7.428, 18.19], [6.321, 9.86, 14.481], [-0.319, 3.979, 23.33], [6.597, 9.167, 18.431], [2.27, 5.731, 22.225], [0.826, 5.732, 23.749], [8.938, 0.483, 21.74], [8.471, 10.114, 17.994], [3.684, 7.476, 21.741], [6.079, 2.225, 23.751], [4.132, 0.669, 19.62], [7.972, 2.168, 20.107], [-0.076, 2.519, 19.628], [9.363, 0.608, 19.643], [5.565, 0.402, 17.936], [2.569, 7.346, 18.231], [0.077, 7.437, 18.112], [0.56, 8.082, 14.495], [-0.319, 7.478, 23.322], [7.76, 9.193, 20.129], [1.153, 7.479, 21.93], [3.636, 9.227, 23.698], [7.52, 9.228, 22.217], [6.556, 5.929, 18.273], [9.847, 10.352, 15.353], [6.404, 7.478, 21.93], [0.828, 9.226, 23.747], [9.199, 7.502, 19.667], [8.885, 9.23, 23.693], [3.634, 5.732, 23.703], [2.519, 4.123, 18.114], [9.546, 6.823, 12.818], [5.621, 2.859, 16.44], [0.518, 0.521, 18.249], [7.331, 0.943, 15.592], [8.821, 2.016, 17.365], [3.604, 6.322, 13.971], [9.141, 8.381, 11.31], [0.956, 9.646, 15.142], [0.177, 5.484, 15.004], [1.768, 0.408, 14.215], [3.25, 1.387, 17.639], [4.61, 4.691, 14.861], [1.7, 2.156, 14.415], [8.75, 0.453, 16.496], [5.356, 10.387, 12.419], [2.495, 2.154, 19.997], [5.062, 2.39, 19.753], [2.511, 5.716, 20.17], [4.721, 1.26, 16.627], [3.185, 2.995, 14.581], [7.437, 2.915, 16.598], [6.865, 8.832, 16.225], [10.132, 4.088, 15.896]]}, "notes_on_the_results": {"known_limit": "Where our DFT code holds a lanthanide's 4f shell in the core, it uses pslibrary's PAW files with an added f projector. That projector was set by agreement with VASP, so a repeat in VASP isn't wholly independent. "}, "run_times": ["melt and quench of 2 cells with the learned potential PET-MAD, 64 runs (167 atoms): 2,056 to 4,812 s each on 4 vCPUs (AMD EPYC, Intel Xeon).", "r²SCAN relaxation in our DFT code, 127 runs (167 atoms): 103 to 2,742 s each on 16 vCPUs (AMD EPYC, Intel Xeon).", "HSE06 single point in our DFT code, 4 runs (167 atoms): 572 to 2,752 s each on 16 vCPUs (AMD EPYC, Intel Xeon)."]}